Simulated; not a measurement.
{"formula": "CuP2", "space_group": "C2/c", "property": "electric field gradients and quadrupole couplings", "method": {"name": "r²SCAN", "program": "dft", "known_error": "In our tests on 74 crystals, 83 quadrupole couplings of various elements lay typically 10% from the measured ones, and within 25% four times in five, though small ones can be far off."}, "notes": ["The gradients are for atoms at rest. Vzz is the tensor's principal value of largest size. A coupling is the size of eQVzz/h, for the isotope's tabulated quadrupole moment Q (Stone, IAEA, INDC(NDS)-0833, 2021)."], "caution": "Some of these results are doubtful; see the notes after them.", "values": {"sites": {"Cu": {"Vzz_1e21_V_per_m2": 6.06, "asymmetry": 0.13, "Vzz_axis": "at 81° to its shortest bond (to P)", "isotope": "63Cu", "quadrupole_coupling_size_MHz": 32.2, "highest_NQR_line_MHz": 16.2}, "P": {"Vzz_1e21_V_per_m2": -5.16, "asymmetry": 0.94}}}, "structure": {"cell": {"a": 6.366, "b": 5.889, "c": 5.931, "beta": 120.76}, "sites": [["Cu", "4c", 0.25, 0.25, 0], ["P", "8f", 0.2007, 0.12, 0.3432]], "relaxed_in": "r²SCAN", "starting_structure": "a calculated one from the Alexandria database"}, "ground_state": {"method": "r²SCAN", "program": "dft", "energy_above_hull_meV_per_atom": 104, "magnetic_order": "none"}, "notes_on_the_results": {"notes": ["Among the atoms of Cu, Vzz lies along 2 different directions.", "By Löwdin's projections, Cu's d orbitals hold 9.66 electrons, and dxy + dx²−y² − (dxz + dyz)/2 − dz² is −0.18, with z along the axis of Vzz. These counts move charge from anions to cations, so they compare only between sites with like neighbours, and to about 0.03 electron. A positive imbalance makes Vzz more positive, but uneven p orbitals, which aren't counted, often outweigh it.", "At P, a coarser mesh of k-points may change the gradient by up to a quarter, or by 0.04 × 10²¹ V/m² where it is small.", "Where the asymmetry is near 1, Vzz's sign and axis say little.", "The remaining notes are on the crystal's structure and ground state.", "The crystal lies 104 meV per atom above another structure of this formula, a measured one (COD 1541349) in space group P2_1/c."]}, "run_times": {"this_property": ["r²SCAN single point with electric field gradients, 2 runs (6 atoms): 10 s (2,025 k-points) and 19 s (4,416 k-points) on 16 vCPUs (Intel Xeon).", "r²SCAN single point (6 atoms, 972 k-points): 42 s on 4 vCPUs (Intel Xeon).", "Together these used 11 vCPU-minutes."]}}